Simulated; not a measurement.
{"material": "amorphous Zn₆₁Sn₃₉ oxide", "nominal_atomic_percent": {"O": 58.16, "Sn": 16.32, "Zn": 25.52}, "how_its_cells_were_made": "The learned potential PET-MAD-S 1.6 cooled 6 melts of about 98 atoms (starting temperature 3100 to 3700 K) at 68 to 81 K/ps, with its pressure corrected to DFT's, to 45% of their starting temperature, and then to 300 K in a few ps. VASP, in r²SCAN+rVV10 without spin, then relaxed each glass's atoms and volume at 0 K. Springs kept the hot anions from pairing. So fast a quench leaves more disorder than a real glass has, and the composition may really crystallise or unmix.", "cell": "Number 2 of 6. One cell's values scatter about the glass's.", "atoms_in_the_cell": {"O": 57, "Sn": 16, "Zn": 25}, "structure": {"method": "A learned potential's quench, last relaxed in r²SCAN+rVV10 by our DFT code.", "cubic_cell_side_angstrom": 10.591, "positions_angstrom": {"O": [[6.43, 5.0, 9.3], [0.8, 7.55, 7.63], [2.78, 5.21, 4.24], [4.58, 4.33, 7.01], [2.38, 0.57, 3.99], [10.53, 8.75, 1.38], [10.12, 0.61, 10.2], [0.85, 5.93, 2.49], [1.85, 4.72, 8.17], [9.29, 4.37, 0.19], [4.38, 1.6, 7.41], [5.47, 6.55, 5.93], [4.4, 9.88, 5.32], [0.87, 6.61, 10.2], [6.74, 8.75, 5.8], [6.71, 2.34, 2.54], [0.94, 3.4, 3.41], [1.7, 8.54, 3.97], [5.0, 0.16, 2.73], [6.96, 10.31, 8.2], [2.07, 2.65, 6.31], [3.45, 5.96, 1.44], [1.36, 3.83, 0.53], [8.11, 5.93, 6.08], [6.18, 7.47, 8.27], [8.87, 2.92, 4.98], [7.11, 3.09, 7.49], [7.68, 10.51, 2.33], [5.82, 5.14, 3.87], [1.88, 1.06, 1.4], [7.67, 8.07, 3.33], [2.78, 8.96, 1.19], [3.12, 7.57, 6.56], [4.6, 2.29, 4.92], [10.12, 2.82, 8.72], [7.43, 0.44, 4.98], [8.91, 8.51, 8.15], [10.07, 0.26, 3.69], [4.73, 1.09, 10.48], [9.56, 0.75, 7.08], [4.24, 3.63, 9.72], [1.2, 9.66, 9.22], [8.49, 5.27, 2.86], [1.6, 0.03, 6.64], [6.16, 5.78, 1.26], [6.02, 9.32, 0.21], [3.79, 3.21, 1.89], [4.08, 9.41, 8.34], [8.33, 7.42, 10.59], [0.16, 5.64, 5.4], [4.85, 8.22, 3.31], [9.56, 5.61, 8.38], [9.5, 2.37, 2.0], [9.62, 8.68, 5.61], [2.17, 1.84, 9.07], [7.33, 1.87, 10.38], [3.8, 6.9, 9.51]], "Sn": [[6.24, 0.64, 1.07], [3.29, 9.51, 3.21], [0.42, 4.75, 9.57], [2.31, 4.48, 2.3], [8.26, 9.87, 6.61], [3.18, 3.24, 7.96], [4.96, 8.29, 6.8], [9.76, 6.88, 6.75], [0.57, 0.93, 8.32], [9.24, 2.34, 0.01], [3.26, 1.01, 5.76], [8.43, 1.55, 3.56], [7.27, 8.65, 9.38], [4.75, 5.46, 10.44], [6.3, 9.58, 3.95], [1.06, 10.13, 0.57]], "Zn": [[0.58, 9.81, 5.04], [10.09, 4.43, 2.13], [4.37, 5.12, 5.26], [6.97, 6.69, 4.68], [1.44, 6.7, 4.3], [3.06, 2.23, 0.3], [7.83, 6.86, 1.78], [0.89, 1.55, 3.0], [8.85, 2.6, 6.96], [1.54, 7.26, 1.27], [1.38, 4.04, 5.23], [4.85, 6.39, 2.74], [9.26, 9.23, 2.74], [4.77, 2.22, 3.1], [2.51, 6.51, 8.06], [6.38, 5.54, 7.38], [9.04, 4.81, 4.69], [2.19, 8.99, 7.54], [10.44, 7.97, 9.37], [6.22, 3.03, 9.23], [8.16, 5.65, 9.74], [5.77, 2.72, 6.29], [4.1, 8.7, 10.22], [6.81, 4.26, 2.48], [5.14, 0.4, 8.7]]}}, "density": {"method": "The volume that VASP's r²SCAN+rVV10 gave after the learned potential's quench.", "known_error": "It was 4% from the measured density (root mean square) in 45 oxide glasses and dense films.", "g_per_cm3": 6.21}, "thermal_conductivity": {"method": "Calculated by the harmonic theory of Allen and Feldman, in r²SCAN+rVV10 without spin, by our plane-wave PAW DFT code. That relaxed the cell's atoms again at its volume, to 0.003 eV/Å, and found its force constants by perturbation theory, at 500 eV and Γ. They were interpolated to 4×4×4 wavevectors, with the long-ranged forces of the Born charges. A mode's diffusivity sums its couplings to the others by the heat flux, and we gave that sum's delta function a Gaussian's standard deviation of 1 meV, which is four spacings of the lower half of the modes. The modes have Bose–Einstein statistics, and the structure is frozen at every temperature. Anharmonicity, the long free paths of sound waves, any electrons' heat and a film's interfaces are left out.", "known_error": "It usually reads low, and it failed its check on films. For about 55 bulk oxide glasses at room temperature, it gave a median 0.8 of the measured value, and 0.65 to 1.1 for eight in ten. About a quarter of those were measured as diffusivities, which we multiplied by our own heat capacities. For 19 oxide and nitride films the median was 0.8 too, but that range was 0.5 to 1.6, and it predicted the changes between one laboratory's films no better than assuming none. In–Zn and In–Ga–Zn oxides read 0.45 to 0.75, and no oxide of Hf or Zr could be checked. Other temperatures are nearly unchecked, and the cold values can be much lower still, as Si₃N₄'s was at 100 K.", "at_300_k_w_per_m_k": 0.819, "along_x_y_and_z_at_300_k_w_per_m_k": [0.823, 0.805, 0.828], "by_temperature_w_per_m_k": {"100 K": 0.456, "150 K": 0.603, "200 K": 0.703, "250 K": 0.771, "300 K": 0.819, "400 K": 0.876, "500 K": 0.907, "600 K": 0.926}}, "dielectric_response": {"method": "Perturbation theory in r²SCAN+rVV10 by our DFT code, on a shifted 2×2×2 mesh, with the ions' part from the harmonic modes at Γ. One soft mode can dominate that part in a cell.", "known_error": "These weren't themselves checked against measurements. In 356 oxide cells both constants were a median 2% above those of a method in VASP, whose static constant erred by about 25% against measured oxides. That one was 1.6 to 1.8 times too high for five of nine films with much La or Zr, and only 0.4 to 0.6 of the four highest measured constants, those of Nb₂O₅, SrTa₂O₆, LaLuO₃ and a bismuth borate.", "electronic_dielectric_constant": 4.34, "static_dielectric_constant": 15.2, "mean_born_charges_e": {"O": -2.08, "Sn": 3.97, "Zn": 2.19}}, "run_times": ["r²SCAN+rVV10 relaxation, perturbation theory with a field and Allen–Feldman sums in our DFT code (98 atoms): 632 s on 16 vCPUs (AMD EPYC)."]}